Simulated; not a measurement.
{"formula": "Y2NiB4O10", "space_group": "P2_1/c", "property": "relaxed structure and formation energy", "method": {"name": "r²SCAN+U (U = 2.4 eV on Ni)", "program": "dft", "known_error": "On oxides and halides with a U in our tests, it missed measured formation enthalpies by 0.03 eV per atom and volumes by 1% on average. Its competing phases and elements may have used any of our builds. Put on one zero, their energies agreed within 0.13 meV per atom in nine of ten, but about one magnetic run in fifty ended in another state."}, "notes": ["A learned potential took the relaxation's first steps, and DFT finished it. No distortion of lower symmetry was looked for, except any that an order of spins or orbitals brings, so the crystal may be unstable against one.", "The hull is built from a list of measured and predicted phases of these elements, in the same method. Most of those were relaxed by a learned potential and then loosely by DFT, which in a few left the potential's cell as it was.", "The energies of the metals with a U, and of O₂, F₂ and Cl₂, each have a shift that is fitted to measured formation enthalpies.", "A label such as B1 counts that element's sites, in the structure's order.", "Our list of phases has no other structure of this formula, so none was compared.", "In our tests on oxides of divalent Mn or Ni, the gap in r²SCAN with a U was mostly too narrow, by up to 1.8 eV.", "r²SCAN+U can choose the wrong magnetic order, or give one to a crystal that really has none."], "caution": "Some of these results are doubtful; see the notes after them.", "values": {"formation_energy_eV_per_atom": -2.997, "energy_above_hull_meV_per_atom": 0, "band_gap_eV": 3.93, "gap_is_direct": false, "least_direct_gap_eV": 4.35, "density_g_per_cm3": 4.77, "volume_Å3_per_atom": 9.01, "magnetic_order": "ferromagnetic", "kind_of_order_is_decided_in_this_method": false, "net_moment_μB_per_formula_unit": 2.0, "dimensions_of_bonding": 3, "is_polar": false, "nearest_neighbours_Å": {"B–O": 1.41, "Ni–O": 2.0, "Y–O": 2.22}, "neighbours": {"Y": "8 O at 2.22 to 2.51 Å [distorted YO₈ square antiprism]", "Ni": "6 O (2 at 2.00, 2 at 2.06 and 2 at 2.14 Å) [NiO₆ octahedron, angles 69 to 111°]", "B1 and B2": "4 O at 1.41 to 1.52 Å", "O1": "1 B at 1.41 Å, 1 Ni at 2.00 Å (B–O–Ni 120°) and 2 Y at 2.34 and 2.42 Å", "O2": "1 B at 1.41 Å and 2 Y at 2.22 and 2.24 Å", "O3 and O5": "2 B at 1.51 to 1.52 Å (120 to 126° apart), 1 Ni at 2.06 to 2.14 Å and 1 Y at 2.36 to 2.39 Å", "O4": "2 B at 1.50 and 1.51 Å (119° apart) and 2 Y at 2.50 and 2.51 Å"}, "shortest_distances_of_other_pairs_Å": {"Y–Ni": 3.22, "Y–Y": 3.43}, "lowest_mixture_of_other_formulas": [{"formula": "YBO3", "space_group": "Cmcm", "share_of_atoms": 0.588, "formation_energy_eV_per_atom": -3.466, "structure_is_from": "the Materials Project"}, {"formula": "NiB2O4", "space_group": "C2/c", "share_of_atoms": 0.412, "formation_energy_eV_per_atom": -2.258, "structure_is_from": "the Materials Project"}], "energy_above_that_mixture_meV_per_atom": -29}, "structure": {"cell": {"a": 4.516, "b": 7.241, "c": 9.372, "beta": 91.37}, "sites": [["Y", "4e", 0.0041, 0.1011, 0.6653], ["Ni", "2a", 0, 0, 0], ["B", "4e", 0.4639, 0.0966, 0.1601], ["B", "4e", 0.4716, 0.7363, 0.0856], ["O", "4e", 0.2236, 0.5964, 0.3344], ["O", "4e", 0.2509, 0.6095, 0.0401], ["O", "4e", 0.3222, 0.5913, 0.6423], ["O", "4e", 0.3285, 0.1714, 0.2939], ["O", "4e", 0.3326, 0.2061, 0.0362]], "relaxed_in": "r²SCAN+U (U = 2.4 eV on Ni)", "before_relaxation": {"source": "a guess, made by putting other elements into another crystal's structure, and relaxing or resizing it with learned potentials", "space_group": "P2_1/c", "cell": {"a": 4.513, "b": 7.233, "c": 9.362, "beta": 91.35}, "sites": [["Y", "4e", 0.0044, 0.1016, 0.6654], ["Ni", "2a", 0, 0, 0], ["B", "4e", 0.4636, 0.096, 0.1603], ["B", "4e", 0.472, 0.736, 0.0854], ["O", "4e", 0.2234, 0.596, 0.3341], ["O", "4e", 0.2514, 0.6088, 0.0398], ["O", "4e", 0.3214, 0.5917, 0.6423], ["O", "4e", 0.3277, 0.1714, 0.2942], ["O", "4e", 0.3316, 0.2052, 0.0362]]}}, "notes_on_the_results": {"notes": ["The lowest orders that were compared lie within 1 meV per magnetic atom of each other, so in this method the crystal would order only below about 10 K, if at all, unless other pairs of spins couple more strongly.", "Through its 8 O, Y shares edges with 3 Y, 2 Ni and 2 B, and corners with 8 B. Through its 6 O, Ni shares edges with 4 Y and 2 B, and corners with 6 B. Through its 4 O, B1 shares edges with 2 Y and 1 Ni, and corners with 2 Y, 1 Ni and 3 B (B–O–B 119 to 126°). Through its 4 O, B2 shares corners with 6 Y, 2 Ni and 3 B (B–O–B 119 to 126°).", "The formation energy is relative to hcp Y (ferromagnetic in r²SCAN, unlike the real metal; the moments lower that metal by about 40 meV per Y atom), Ni's fitted energy, α-rhombohedral B and O₂'s fitted energy.", "The relaxed crystal is itself among the listed phases, one built by analogy with a form of Ho₂NiB₄O₁₀.", "The magnetic order is undecided, since the lowest states are too close to rank with confidence.", "The gap depends on the order: in r²SCAN+U and on the same k-points, another state, with opposed spins and no net moment, has a gap that is 0.09 eV wider.", "Occupations of the d shells' natural orbitals, out of 1 for each spin, with U = 2.4 eV on Ni: Ni, majority 1.00 × 4, 0.99 and minority 1.00, 0.99 × 2, 0.17, 0.14.", "The band gap runs from the top of the valence bands at the zone-boundary point k = (0.5, 0, 0) in the majority spin to the bottom of the conduction bands at Γ in the other. The least direct gap within one spin lies at a point near k = (0.28, 0, 0.28). Here k is in the reciprocal axes of the conventional cell."]}, "run_times": {"relaxation_and_ground_state": ["The learned potential PET-OMat, first guess at the structure, which DFT may not use (34 atoms): 10 s on 4 vCPUs (Intel Xeon).", "r²SCAN+U single point, 13 runs (spin-polarised): from 7 s (34 atoms, 36 k-points, light settings) to 34 s (34 atoms, 120 k-points) on 16 vCPUs (AMD EPYC), summing to 3.6 min.", "r²SCAN+U single point (34 atoms, 24 k-points, light settings): 9 s on 4 vCPUs (AMD EPYC).", "r²SCAN+U relaxation (34 atoms, 36 k-points, spin-polarised, 8 steps): 23 s on 16 vCPUs (AMD EPYC).", "r²SCAN+U single point with band energies, 3 runs (34 atoms, 120 k-points, spin-polarised): from 28 s (bands at 10 k-points) to 45 s (bands at 90 k-points) on 16 vCPUs (AMD EPYC), summing to 1.8 min.", "Together these used 93 vCPU-minutes."]}}